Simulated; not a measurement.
{"material": "amorphous SiO₂/largely crystalline HfO₂ with an oxide layer of 75% Ta and 25% Dy", "family": "dipole layers between amorphous silica and largely crystalline hafnia", "design": {"dopant": "Dy", "codopant": "Ta", "share": 75}, "added_cations_1e14_per_cm2": {"Dy": 1.81, "Ta": 5.44}, "method": "Learned potentials made this structure. NEP89 quenched the two films, and PET-MAD relaxed them, and then, with every mass set to 25 u, melted the middle of the stack at 5000 K, held it at 3200 K for 4.5 ps, cooled it to 1400 K in 9 ps and then to 100 K, and relaxed it. r²SCAN in our DFT code at 500 eV (PAW, Γ point, dipole correction) then relaxed it for up to 12 steps, towards 0.12 eV/Å. Atoms tagged 0 stayed where the potentials put them, and those tagged 2 moved as one body. The undoped stacks' and crystalline oxides' values were calculated beforehand in our DFT code, with the same PAW files. A threshold shift is the vacuum step of a blank, which is the same stack with a layer of HfO₂, less this stack's. The learned potential is poor for open 4f shells, so it melted Y in place of Dy, and only the DFT relaxation tells the two apart. There Dy is trivalent, with its 4f electrons held in the core, so their levels are left out of the gap.", "check_against_measurements": "This method missed its check: for six elements, differences between mean shifts were 0.32 V off, where 0.25 was allowed and predicting no change gives 0.44. That supports a large change's direction, and not its size. The other quantities are unchecked. Measured with Dy alone, in other stacks: about −0.25 V from a 1 nm cap, of which an unknown share reached the interface (Van Elshocht et al., Journal of Vacuum Science and Technology B 27, 209, 2009).", "limits": "There is no silicon channel, gate metal or fixed charge, and the layer was put at the interface by hand. The potentials have no explicit long-range electrostatics. PET-MAD's energies favour large dipoles more than r²SCAN's do, so it probably exaggerates differences between layers. The slab's free faces can set its gap. The melt's height is fixed by an assumed volume for each oxide, which the added thickness mostly repeats.", "note": "This is one small glass. Its step scatters from glass to glass by 0.6 to 1.2 V, depending on the layer, so only the mean of many is a prediction. A state's shares are as our DFT code divides it among the atoms, and another division would give other shares.", "caution": "Some of these results are doubtful; see the notes after them.", "zero_of_the_shifts": "The blank only adds HfO₂ to HfO₂, which should shift nothing, yet its vacuum step lies 0.26 ± 0.05 V from that of the stack with no layer, for an unknown cause. So the zero of these shifts is unsure by about that much, and those from the blank were mostly more negative than the measured ones. This layer's mean shift is negative from the blank and positive from the stack with no layer, so the calculation doesn't show which way it moves a threshold.", "threshold_shift_of_all_cells_V": {"mean": -0.129, "standard_error": 0.079, "cells": 127, "mean_from_the_stack_with_no_layer": 0.136}, "r2SCAN": {"vacuum_step_hafnia_less_silica_eV": -0.658, "slab_gap_eV": 3.175, "highest_filled_state_shares": {"O": 0.95, "Si": 0.0, "Hf": 0.05, "Dy": 0.0, "Ta": 0.0}, "lowest_empty_state_shares": {"O": 0.35, "Si": 0.01, "Hf": 0.05, "Dy": 0.0, "Ta": 0.59}, "threshold_shift_V": -0.359, "largest_force_left_eV_per_angstrom": 0.279, "dopants": {"Dy": {"effective_coordination_number": 5.44, "oxygen_bond_angstrom": 2.259, "share_of_its_oxygens_on_Si": 0.58, "share_of_its_oxygens_on_Hf": 0.17}, "Ta": {"effective_coordination_number": 4.99, "oxygen_bond_angstrom": 1.938, "share_of_its_oxygens_on_Si": 0.29, "share_of_its_oxygens_on_Hf": 0.5}}, "Si_O_Si_bridges": 42, "oxygens_on_one_Si": 12, "O_O_bonds": 0}, "structure_from_the_learned_potentials": {"cell_angstrom": [10.5, 10.5, 30.0], "elements": "O Si O O O Si Si Si Si O O Si O O O O Si O O O O O O Si O Si O O O O O Si O O O O Si O O Si O O Si O Si Si O O O Si Si Si Si O Si Si O Si O O O Si Si O O O O O O O O O O Hf O O O Hf Hf Hf O O O Hf O O O O Hf Hf Hf Hf O Hf Hf O O O O O Hf Hf O O O Hf Hf Hf O O O O O O O Hf O O O O O O O Hf O O Hf Hf Hf O O Hf O O O O Hf O O O O O O Hf O O O O Dy Ta O O O Ta O Ta Ta O Dy Ta O O O Ta O O O O O O", "tags": "10011101111111000001100011010111011110101011100001010001110100000111000122221112212121111111212211222121222122221112111221121212211122112211221211111111111111111111111111", "positions_angstrom": [[3.826, 9.766, 16.083], [4.524, 10.298, 6.018], [1.972, 4.996, 6.564], [3.624, 0.013, 10.138], [1.944, 4.77, 10.701], [3.019, 1.218, 11.079], [3.104, 3.962, 7.135], [1.285, 8.04, 13.176], [7.424, 10.243, 15.065], [0.888, 8.854, 10.229], [7.922, 6.702, 12.961], [0.772, 10.088, 11.287], [1.385, 0.982, 10.818], [7.445, 3.842, 11.02], [4.598, 0.019, 7.656], [3.506, 0.895, 5.355], [0.924, 6.164, 7.03], [7.426, 4.479, 6.412], [9.435, 8.549, 8.728], [1.984, 6.801, 12.421], [7.734, 9.428, 13.643], [1.912, 10.171, 6.96], [0.801, 6.593, 8.599], [9.848, 1.529, 6.363], [1.644, 9.51, 12.544], [8.984, 7.489, 12.078], [3.828, 8.836, 5.794], [7.467, 1.213, 11.968], [4.62, 3.964, 6.468], [4.592, 4.941, 10.895], [5.698, 7.516, 12.124], [0.011, 7.657, 9.538], [3.237, 8.404, 8.313], [6.393, 3.322, 13.343], [10.175, 7.904, 13.097], [2.958, 4.435, 13.048], [10.313, 3.651, 13.822], [7.57, 10.186, 7.612], [7.853, 8.699, 11.221], [2.565, 8.672, 6.839], [9.804, 10.299, 11.952], [9.697, 3.078, 6.769], [7.594, 2.828, 12.334], [3.35, 1.057, 12.614], [6.335, 7.764, 10.651], [2.15, 1.126, 6.238], [9.974, 0.565, 7.676], [9.91, 5.659, 6.646], [6.497, 2.114, 6.999], [3.386, 4.205, 10.155], [7.138, 0.727, 6.428], [8.291, 10.425, 11.416], [8.919, 4.444, 7.118], [8.658, 4.427, 8.736], [4.135, 9.626, 8.941], [7.278, 4.74, 9.632], [5.474, 8.73, 9.665], [1.757, 5.194, 12.225], [6.092, 4.233, 8.614], [9.03, 2.947, 13.107], [2.488, 2.455, 7.134], [8.942, 10.105, 8.494], [6.124, 3.7, 7.07], [1.508, 7.546, 6.356], [8.492, 1.073, 5.583], [6.976, 6.362, 10.024], [8.518, 0.311, 9.866], [9.72, 6.89, 10.756], [3.309, 4.565, 8.6], [6.03, 0.002, 5.482], [0.724, 1.404, 5.506], [3.453, 2.602, 10.383], [3.568, 2.695, 22.827], [5.318, 3.812, 23.108], [0.071, 5.222, 22.626], [5.311, 5.183, 24.577], [0.691, 6.997, 19.669], [7.138, 10.296, 20.068], [7.344, 5.5, 20.539], [7.071, 1.229, 24.218], [7.069, 10.472, 22.636], [0.717, 9.357, 18.365], [1.817, 10.432, 24.59], [3.225, 7.208, 15.682], [7.065, 7.946, 22.818], [9.199, 5.827, 17.349], [1.633, 9.216, 20.882], [0.102, 1.735, 18.058], [2.135, 7.898, 18.584], [3.149, 0.136, 20.6], [0.002, 5.238, 20.464], [1.87, 2.73, 18.725], [3.556, 5.223, 22.626], [5.737, 2.782, 19.244], [8.822, 3.81, 23.111], [8.815, 5.185, 24.578], [1.92, 3.524, 16.645], [5.434, 3.869, 20.973], [8.823, 10.433, 24.588], [5.318, 10.433, 24.591], [5.316, 9.063, 23.118], [3.759, 5.105, 20.53], [3.565, 10.471, 22.634], [3.514, 9.433, 18.909], [0.07, 2.696, 22.829], [3.562, 6.474, 24.212], [1.819, 3.813, 23.114], [10.135, 8.715, 20.082], [0.07, 10.473, 22.63], [0.064, 7.947, 22.822], [5.322, 2.376, 24.637], [1.811, 7.626, 24.641], [8.861, 4.137, 20.953], [5.437, 9.178, 20.869], [4.696, 1.111, 19.682], [3.57, 1.226, 24.218], [8.571, 9.265, 21.117], [8.901, 6.714, 20.397], [0.785, 0.102, 15.858], [1.821, 2.375, 24.645], [5.316, 7.623, 24.64], [1.972, 8.339, 14.595], [3.978, 7.361, 17.482], [7.063, 6.476, 24.207], [8.872, 9.844, 18.818], [7.061, 5.222, 22.622], [5.149, 7.897, 19.221], [8.816, 9.064, 23.114], [0.07, 1.224, 24.218], [7.276, 1.702, 19.816], [5.553, 6.387, 20.537], [0.572, 5.17, 16.743], [7.072, 2.697, 22.824], [8.812, 7.626, 24.638], [1.166, 2.697, 14.076], [1.957, 1.603, 20.352], [1.814, 9.064, 23.115], [3.564, 7.946, 22.827], [0.3, 4.798, 12.764], [1.424, 7.004, 16.96], [1.815, 5.184, 24.588], [8.82, 2.376, 24.644], [6.714, 6.983, 18.208], [0.064, 6.478, 24.211], [2.243, 5.506, 15.24], [6.007, 9.705, 18.373], [4.626, 4.308, 15.01], [3.816, 2.016, 15.129], [5.098, 5.183, 12.882], [4.413, 0.216, 17.585], [6.631, 1.128, 14.796], [0.575, 4.413, 18.65], [8.592, 0.053, 16.105], [5.786, 2.735, 15.378], [3.732, 3.788, 18.981], [10.146, 0.139, 17.31], [6.593, 7.739, 14.149], [7.153, 6.484, 15.411], [2.484, 0.218, 14.509], [7.417, 5.616, 17.145], [3.315, 6.923, 19.874], [6.391, 9.047, 15.544], [5.514, 1.905, 17.198], [2.735, 3.597, 14.926], [1.846, 4.363, 20.936], [6.962, 4.465, 18.743], [10.015, 4.362, 15.226], [6.981, 3.893, 16.185], [2.888, 1.254, 17.746], [4.786, 7.062, 14.379]]}, "structure_after_r2SCAN": {"cell_angstrom": [10.5, 10.5, 30.0], "elements": "O Si O O O Si Si Si Si O O Si O O O O Si O O O O O O Si O Si O O O O O Si O O O O Si O O Si O O Si O Si Si O O O Si Si Si Si O Si Si O Si O O O Si Si O O O O O O O O O O Hf O O O Hf Hf Hf O O O Hf O O O O Hf Hf Hf Hf O Hf Hf O O O O O Hf Hf O O O Hf Hf Hf O O O O O O O Hf O O O O O O O Hf O O Hf Hf Hf O O Hf O O O O Hf O O O O O O Hf O O O O Dy Ta O O O Ta O Ta Ta O Dy Ta O O O Ta O O O O O O", "tags": "10011101111111000001100011010111011110101011100001010001110100000111000122221112212121111111212211222121222122221112111221121212211122112211221211111111111111111111111111", "positions_angstrom": [[3.872, 9.816, 15.92], [4.524, 10.298, 6.018], [1.972, 4.996, 6.564], [3.645, 0.012, 10.141], [1.85, 4.707, 10.65], [3.016, 1.239, 11.026], [3.104, 3.962, 7.135], [1.247, 8.074, 13.063], [7.453, 10.423, 14.69], [0.856, 8.866, 10.226], [7.936, 6.729, 12.947], [0.747, 10.149, 11.232], [1.402, 1.008, 10.717], [7.394, 4.004, 11.023], [4.598, 0.019, 7.656], [3.506, 0.895, 5.355], [0.924, 6.164, 7.03], [7.426, 4.479, 6.412], [9.435, 8.549, 8.728], [1.923, 6.826, 12.296], [7.71, 9.828, 13.144], [1.912, 10.171, 6.96], [0.801, 6.593, 8.599], [9.848, 1.529, 6.363], [1.652, 9.546, 12.469], [8.96, 7.467, 11.969], [3.828, 8.836, 5.794], [7.421, 1.391, 11.783], [4.62, 3.964, 6.468], [4.499, 5.009, 10.852], [5.707, 7.475, 12.021], [0.005, 7.657, 9.525], [3.237, 8.404, 8.313], [6.294, 3.409, 13.272], [10.132, 7.98, 12.98], [2.874, 4.456, 12.974], [10.21, 3.709, 13.752], [7.57, 10.186, 7.612], [7.885, 8.571, 11.114], [2.565, 8.672, 6.839], [9.835, 10.442, 11.94], [9.697, 3.078, 6.769], [7.514, 2.931, 12.265], [3.329, 1.11, 12.565], [6.384, 7.778, 10.562], [2.15, 1.126, 6.238], [9.974, 0.565, 7.676], [9.91, 5.659, 6.646], [6.497, 2.114, 6.999], [3.329, 4.204, 10.141], [7.138, 0.727, 6.428], [8.244, 10.472, 11.569], [8.919, 4.444, 7.118], [8.658, 4.427, 8.736], [4.135, 9.626, 8.941], [7.275, 4.784, 9.591], [5.481, 8.75, 9.628], [1.671, 5.214, 12.151], [6.092, 4.233, 8.614], [8.927, 3.02, 13.064], [2.488, 2.455, 7.134], [8.942, 10.105, 8.494], [6.124, 3.7, 7.07], [1.508, 7.546, 6.356], [8.492, 1.073, 5.583], [6.979, 6.393, 9.897], [8.486, 0.196, 9.919], [9.748, 6.812, 10.709], [3.309, 4.565, 8.6], [6.03, 0.002, 5.482], [0.724, 1.404, 5.506], [3.478, 2.608, 10.326], [3.44, 2.741, 22.664], [5.19, 3.858, 22.945], [-0.056, 5.268, 22.463], [5.184, 5.228, 24.414], [0.57, 7.03, 19.532], [7.008, 10.366, 19.917], [7.231, 5.55, 20.407], [6.943, 1.274, 24.054], [6.941, 10.518, 22.472], [0.574, 9.364, 18.173], [1.689, 10.478, 24.426], [3.113, 7.133, 15.574], [6.938, 7.992, 22.655], [9.103, 5.941, 17.213], [1.519, 9.254, 20.677], [0.009, 1.755, 17.895], [2.019, 7.948, 18.468], [3.058, 0.148, 20.442], [-0.112, 5.283, 20.318], [1.761, 2.758, 18.609], [3.429, 5.268, 22.463], [5.639, 2.826, 19.111], [8.694, 3.856, 22.948], [8.687, 5.231, 24.415], [1.808, 3.552, 16.543], [5.311, 3.911, 20.815], [8.696, 10.479, 24.424], [5.191, 10.479, 24.428], [5.188, 9.109, 22.955], [3.635, 5.141, 20.374], [3.437, 10.517, 22.471], [3.415, 9.469, 18.734], [-0.057, 2.741, 22.666], [3.434, 6.52, 24.048], [1.691, 3.859, 22.951], [9.973, 8.75, 19.88], [-0.058, 10.519, 22.467], [-0.063, 7.993, 22.658], [5.194, 2.421, 24.474], [1.683, 7.672, 24.478], [8.738, 4.199, 20.795], [5.299, 9.22, 20.712], [4.631, 1.129, 19.547], [3.442, 1.272, 24.054], [8.445, 9.33, 20.936], [8.764, 6.778, 20.218], [0.781, 0.129, 15.744], [1.693, 2.421, 24.482], [5.188, 7.669, 24.476], [1.924, 8.329, 14.499], [3.878, 7.379, 17.345], [6.936, 6.522, 24.044], [8.727, 9.908, 18.603], [6.933, 5.267, 22.459], [5.031, 7.931, 19.07], [8.689, 9.109, 22.951], [-0.057, 1.27, 24.055], [7.182, 1.768, 19.686], [5.43, 6.416, 20.362], [0.454, 5.199, 16.644], [6.945, 2.742, 22.661], [8.684, 7.671, 24.475], [1.051, 2.751, 13.974], [1.88, 1.63, 20.218], [1.686, 9.109, 22.952], [3.436, 7.992, 22.664], [0.21, 4.875, 12.72], [1.349, 7.009, 16.851], [1.687, 5.229, 24.425], [8.692, 2.422, 24.481], [6.598, 7.027, 18.046], [-0.064, 6.523, 24.048], [2.088, 5.498, 15.11], [5.909, 9.735, 18.212], [4.506, 4.373, 14.97], [3.737, 2.05, 15.04], [5.004, 5.203, 12.825], [4.346, 0.273, 17.448], [6.513, 1.22, 14.622], [0.424, 4.418, 18.52], [8.615, 0.162, 15.747], [5.691, 2.811, 15.27], [3.616, 3.827, 18.824], [10.056, 0.179, 17.12], [6.496, 7.682, 13.981], [6.945, 6.443, 15.276], [2.482, 0.194, 14.412], [7.327, 5.648, 17.039], [3.195, 6.956, 19.735], [6.545, 9.132, 15.155], [5.437, 1.962, 17.086], [2.618, 3.584, 14.833], [1.724, 4.386, 20.771], [6.874, 4.499, 18.605], [9.886, 4.379, 15.168], [6.922, 3.922, 16.069], [2.807, 1.293, 17.626], [4.684, 7.108, 14.234]]}, "notes_on_the_results": {"known_limit": "Where our DFT code holds a lanthanide's 4f shell in the core, it uses pslibrary's PAW files with an added f projector. That projector was set by agreement with VASP, so a repeat in VASP isn't wholly independent. "}, "run_times": ["melt and quench of 2 cells with the learned potential PET-MAD, 64 runs (170 atoms): 2,599 to 6,915 s each on 4 vCPUs (AMD EPYC, Intel Xeon).", "r²SCAN relaxation in our DFT code, 128 runs (170 atoms): 125 to 1,267 s each on 16 vCPUs (AMD EPYC, Intel Xeon).", "HSE06 single point in our DFT code, 4 runs (170 atoms): 543 to 1,200 s each on 16 vCPUs (AMD EPYC, Intel Xeon)."]}